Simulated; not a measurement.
{"formula": "KTlPbSe2", "space_group": "C2/m", "property": "spin–orbit splittings at the band edges", "method": {"name": "r²SCAN with spin–orbit coupling", "program": "dft", "known_error": "In our tests on 11 semiconductors with no atom heavier than tellurium, r²SCAN's split-off energies were typically 5% under the measured ones (in Carrier and Wei, arXiv:cond-mat/0403409), while its gaps are usually too narrow, and its spin splittings have had only one test against measurement (Sakano et al., arXiv:1205.3005)."}, "notes": ["The bands, and so the gap, were made self-consistent with spin–orbit coupling, with no atom moved.", "The crystal has an inversion, which with time reversal keeps every level twofold, so no band's spins are split.", "The ground state's gap with the coupling is from another run, whose band edges were sought in another way.", "Coordinates of k are in the reciprocal axes of the conventional cell.", "The remaining notes are on the crystal's structure and ground state.", "Without spin–orbit coupling, the gap in r²SCAN+rVV10 of a compound of Pb, Bi or Po can be far wider than the real one, as it is in PbTe and Bi₂Te₃.", "With spin–orbit coupling a gap in r²SCAN+rVV10 is usually too narrow, so it needn't be nearer the real one than the gap without."], "caution": "Some of these results are doubtful; see the notes after them.", "values": {"r²SCAN_gap_without_the_coupling_eV": 1.07, "r²SCAN_gap_with_the_coupling_eV": 0.83, "valence_top_at": "near k = (0.04, 0.47, −0.44)", "conduction_bottom_at": "near k = (0, 0.17, 0)", "valence_spin_splitting_meV": 0, "valence_spin_splitting_coefficient_α_eV_Å": 0, "conduction_spin_splitting_meV": 0, "conduction_spin_splitting_coefficient_α_eV_Å": 0}, "structure": {"cell": {"a": 16.142, "b": 5.348, "c": 8.829, "beta": 119.44}, "sites": [["K", "4i", 0.1228, 0, 0.298], ["Tl", "4i", 0.2534, 0, 0.7962], ["Pb", "4i", 0.4413, 0, 0.249], ["Se", "4i", 0.1196, 0, 0.9235], ["Se", "4i", 0.3581, 0, 0.4616]], "relaxed_in": "r²SCAN+rVV10", "starting_structure": "a calculated one from the Alexandria database"}, "ground_state": {"method": "r²SCAN+rVV10", "program": "dft", "energy_above_hull_meV_per_atom": 73, "magnetic_order": "none"}, "notes_on_the_results": {"notes": ["In so narrow a gap the coupling may have inverted the bands, which this calculation doesn't check.", "Without the coupling, neither edge is a threefold level that lies clear of the other bands, so no split-off energy is given."]}, "run_times": {"this_property": ["r²SCAN single point, 2 runs (10 atoms): 11 s (36 k-points) and 28 s (120 k-points) on 4 vCPUs (Intel Xeon).", "r²SCAN single point with band energies (10 atoms, 36 k-points, bands at 87 k-points): 11 s on 16 vCPUs (Intel Xeon).", "r²SCAN single point with band energies, 2 runs (10 atoms, 36 k-points): 25 s (bands at 30 k-points) and 33 s (bands at 49 k-points) on 4 vCPUs (Intel Xeon).", "r²SCAN+SOC single point with band energies (10 atoms, 36 k-points, with a search for the band edges over many further k-points): 35 s on 16 vCPUs (Intel Xeon).", "Together these used 19 vCPU-minutes."]}}